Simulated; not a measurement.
{"property": "migration barrier of a dopant or an impurity", "host": "YOF", "host_structure": "rhombohedral", "guest": "Ti", "defect": "interstitial Ti", "charge": 2, "unpaired_electrons": 2, "choice_of_charge": "A rough first look in r²SCAN tried the charges +4, +3 and +2. This one was taken as the lowest of those over part of the gap. It needn't be the stable one at a given Fermi level.", "definition": "The highest point of the lowest path that was found on which the guest can travel without end in at least one direction, counted from the defect's lowest form (a form is a relaxed local minimum), at a fixed charge and spin. As for diffusion in equilibrium, the path needn't pass through that form, though a guest that starts there has to get out of it first. The guest may take a host atom's site while that atom stays beside it (within 3.3 Å for the lowest form, unless the path has a lower one, and about 4.7 Å on the way, or 0.3 Å more in the larger cell). It leaves out the energy to form the defect, and any trapping at others.", "method": "Plane-wave PAW DFT in our DFT code, on the host's r²SCAN lattice, with the supercell fixed and all atoms free. Forms were relaxed from many starts and joined by climbing-image elastic bands, in r²SCAN at 420 eV, in 96 sites with one mean-value k-point. The search then went on from its low forms and hops in 288 sites with the Γ point. In all it took 141 relaxations and 105 bands in r²SCAN. r²SCAN's barrier is from single points on the deciding structures, at 520 eV with one mean-value k-point. HSE06's adds to each of those the change from r²SCAN to HSE06 in the 96-site cell, where both relaxed the forms and the bands. HSE06 had no search of its own. The number of unpaired electrons was held, and a path on which it changes could be lower. A charged cell has a uniform background, and no correction, which would nearly cancel in a barrier. There is no zero-point, thermal, spin–orbit or added dispersion term.", "known_errors": "Against measured barriers of interstitials, r²SCAN missed 13 in covalent semiconductors, mostly silicon, by 0.11 eV on average (at worst 0.75 too low); 5 of H, Li and He in TiO₂, SnO₂ and In₂O₃ by 0.42 eV on average (at worst 1.15 too low); and 10 loosely measured ones, most in nitrides, by 0.43 eV on average (at worst 1.15 too low). HSE06 did about as well. None was of a halogen or in HfO₂, ZrO₂ or Al₂O₃, and a measured barrier can include trapping or be along a harder direction. The search can miss a lower form or path. A second one, with other random starts and twice the effort, moved 3 of 97 barriers by over 0.1 eV. VASP, on the same structures, came within 0.02 eV of 18 r²SCAN barriers of closed-shell defects in hosts with a gap, on average, and 0.11 at worst.", "doubts": ["Some of these results are doubtful; see the notes after them."], "migration_barrier_eV": {"r2SCAN": 4.56, "HSE06": 4.47}, "r2SCAN_barrier_is_for_travel": "within the (0 0 1) plane", "directions": {"about": "These are r²SCAN's as relaxed, and those by extent count from form A. Directions and planes are in the conventional cell, and stand for their equivalents, which together may span more dimensions than one path does. All but the lowest had a lighter search, and so are upper bounds.", "r2SCAN_barriers_by_extent_of_travel_eV": {"within the (0 0 1) plane": 4.56, "in all three dimensions": 4.64}}, "path": {"about": "Structures and energies here are r²SCAN's as relaxed, before the final single points, and energies count from form A. A letter stands for all of a form's copies by symmetry, and a hop may be taken either way. Up to five of the lowest forms are listed, with those on the path. Other atoms than those named may lie well off their sites.", "forms": {"A": {"r2SCAN_energy_eV": 0.0, "is": "Ti between the sites. Nearest to the guest are 2 O at 2.16 Å and 6 F at 2.19 Å."}, "B": {"r2SCAN_energy_eV": 0.38, "is": "Ti between the sites. Nearest to the guest are 6 O at 2.23 Å and 2 F at 2.37 Å."}, "C": {"r2SCAN_energy_eV": 2.78, "is": "Ti 0.4 Å from a site of Y, with a displaced Y atom 2.9 Å from it. Nearest to the guest are 4 O at 2.04 to 2.23 Å and 1 F at 2.33 Å."}, "D": {"r2SCAN_energy_eV": 3.58, "is": "Ti 0.3 Å from a site of Y, with a displaced Y atom 2.7 Å from it. Nearest to the guest are 1 O at 2.06 Å, 3 F at 2.18 to 2.22 Å and 3 O at 2.40 to 2.54 Å."}, "E": {"r2SCAN_energy_eV": 3.75, "is": "Ti 0.5 Å from a site of F, with a displaced F atom 2.2 Å from it. Nearest to the guest are 4 F at 2.14 to 2.16 Å, 3 O at 2.23 Å and 3 Y at 2.66 Å."}}, "hops": [{"hop": 1, "between": ["B", "B"], "largest_moves": "Ti by 3.8 Å", "r2SCAN_energies_along_it_eV": [0.38, 0.85, 2.13, 3.16, 3.81, 4.56, 3.83, 3.18, 2.17, 0.88, 0.38], "is_the_highest": true, "its_moments_or_occupations_change_on_the_way": true}], "a_sequence_of_hops_that_repeats": [1], "at_the_highest_saddle": "Nearest to the guest are 2 O at 1.86 to 1.87 Å and 2 O at 2.29 Å.", "r2SCAN_top_of_the_lowest_path_found_that_passes_through_A_as_relaxed_eV": 4.64, "in_HSE06": "Its value is from another path than this one, which comes close in r²SCAN."}, "r2SCAN_as_relaxed_by_sites_in_the_supercell_eV": {"96": 4.12, "288": 4.56, "96, for the larger cell's form and saddle": 4.41}, "structures": {"about": "The cells are the host's r²SCAN ones. The atoms are those within 4.5 Å of the guest, in Å from it, as r²SCAN relaxed them. The saddle needn't lie beside the lowest form.", "space_group": "R-3m (166)", "conventional_cell_ang": [[3.796, 0.0, 0.0], [-1.898, 3.288, 0.0], [0.0, 0.0, 18.905]], "supercell_ang": [[15.185, 0.0, 0.0], [7.593, 13.151, 0.0], [0.0, 0.0, 18.905]], "lowest_form": ["Ti 0.00 0.00 0.00", "O 0.00 0.00 -2.16", "O 0.00 0.00 2.16", "F 1.81 -1.04 0.65", "F 1.81 1.04 -0.65", "F 0.00 2.09 0.65", "F -1.81 -1.05 0.65", "F 0.00 -2.09 -0.65", "F -1.81 1.05 -0.65", "Y -2.01 1.16 1.85", "Y 0.00 -2.32 1.85", "Y -2.01 -1.16 -1.85", "Y 2.01 1.16 1.85", "Y 0.00 2.32 -1.85", "Y 2.01 -1.16 -1.85", "F 3.77 -2.18 -0.68", "F 3.77 2.18 0.68", "F 0.00 4.36 -0.68", "F 0.00 -4.36 0.68", "F -3.77 -2.18 -0.68", "F -3.77 2.18 0.68", "O -1.92 -3.29 2.31", "O -3.81 -0.01 2.31", "O -1.92 3.29 -2.31", "O -3.81 0.01 -2.31", "O 1.92 -3.30 2.31", "O 1.89 -3.31 -2.31", "O 3.81 -0.01 2.31", "O 1.92 3.30 -2.31", "O 3.81 0.01 -2.31", "O -1.89 3.31 2.31", "O 1.90 3.31 2.31", "O -1.89 -3.31 -2.31"], "highest_saddle": ["Ti 0.00 0.00 0.00", "O 0.39 -0.22 -1.81", "O -1.62 0.93 0.06", "O 2.21 0.46 0.37", "O 0.71 -2.15 0.37", "F -1.06 -1.02 1.91", "F 0.36 1.43 1.91", "Y 1.24 -0.71 1.98", "Y -1.59 0.92 -2.23", "Y 2.44 0.78 -2.06", "Y 0.55 -2.51 -2.06", "Y -3.36 -0.26 0.84", "Y -1.46 3.04 0.84", "O -3.37 -0.29 -1.49", "O -1.44 3.06 -1.49", "F -1.48 -1.41 -3.09", "F 0.48 1.98 -3.09", "Y -1.36 -3.55 0.87", "Y 2.40 2.95 0.87", "F 0.52 -0.30 3.92", "O 2.41 2.88 -1.36", "O -1.29 -3.53 -1.36", "O -3.22 -2.43 0.35", "O 0.50 4.00 0.35", "F 3.05 -1.76 2.15", "F 2.46 -1.42 -3.01", "F -3.28 1.89 1.92"]}, "notes_on_the_results": {"doubts": ["1 of the search's elastic bands or relaxations gave no result, which could hide a lower path.", "r²SCAN's barrier changed by +0.44 eV from the smaller supercell to the larger, so it may not be converged in the cell's size.", "In r²SCAN the search met a form with two or more host atoms on other elements' sites, 3.8 eV under the path's top. It doesn't follow such forms, and a path through them could be lower."]}, "warnings_in_any_run_including_those_set_aside": {"cutoff_below_recommended": "The cutoff of 420 eV is below the recommended 500 eV.", "changed_orbitals": "An atom's p, d or f electrons moved to other orbitals or atoms between two SCF runs.", "changed_spin": "The magnetic moment of an atom or the cell changed by 0.6 Bohr magnetons between two SCF runs.", "neb_electronic_states": "The barrier may be based on energies from two different electronic states.", "neb_end_point": "The last end point is at least 3.117 eV higher than another geometry on the same side of the energy maximum, so the barrier from this end point is underestimated.", "barrier_in_doubt": "The path is highest at an end point, so it has no barrier, to the accuracy of force_tolerance."}, "run_times": ["a first look at one charge, with several r²SCAN relaxations side by side, in our DFT code (97 atoms): 611 s on 16 vCPUs (AMD EPYC).", "a stretch of the search, which is many r²SCAN relaxations and elastic bands, in our DFT code, 7 runs (97 atoms): 3,714 to 7,300 s each on 16 vCPUs (AMD EPYC, Intel Xeon).", "r²SCAN single point, in our DFT code, 4 runs (97 atoms): 15 to 37 s each on 16 vCPUs (AMD EPYC).", "a stretch of the search, which is many r²SCAN relaxations and elastic bands, in our DFT code, 5 runs (289 atoms): 2,257 to 7,111 s each on 32 vCPUs (AMD EPYC).", "r²SCAN single point, at the higher cutoff and on the finer mesh, in our DFT code, 4 runs (289 atoms): 219 to 287 s each on 16 vCPUs (AMD EPYC).", "relaxations in r²SCAN and then in HSE06, in our DFT code (97 atoms): 269 s on 16 vCPUs (AMD EPYC).", "elastic bands in r²SCAN and then in HSE06, with their ends' relaxations, in our DFT code, 3 runs (97 atoms): 1,449 to 2,792 s each on 16 vCPUs (AMD EPYC).", "elastic bands in r²SCAN and then in HSE06, with their ends' relaxations, in our DFT code (97 atoms): 1,598 s on 32 vCPUs (AMD EPYC).", "HSE06 single point, in our DFT code (97 atoms): 175 s on 16 vCPUs (AMD EPYC)."]}